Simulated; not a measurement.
{"formula": "TlAgHfSeS2", "space_group": "P2_1/m", "property": "Bader charges", "method": {"name": "r²SCAN, with Bader's analysis of the density", "program": "our DFT code", "known_error": "In our tests on over 100 crystals, our DFT code's and VASP's mean charges of an element differed by 0.01 e in the median, and by about 0.3 e at most, in perchlorates, where our DFT code's match a calculation with all the electrons."}, "notes": ["Sites are numbered by element in the order of the structure's list, and are given only where an element's atoms differ by 0.05 e or more.", "A Bader charge is not an oxidation state: in a salt it's usually smaller, and in an alloy it also counts how the atoms share the space.", "Our own script averages the atoms' charges, and gives any maximum of the density on a bond between two like atoms of a non-metal or metalloid to those atoms.", "The values leave out spin–orbit coupling.", "The remaining notes are on the crystal's structure and ground state.", "r²SCAN puts Cu's and Ag's filled d levels too high, so such a compound's gap is typically 0.6 to 1.1 eV too narrow, and can close."], "values": {"mean_charges_e": {"Tl": 0.66, "Ag": 0.23, "Hf": 2.21, "Se": -0.82, "S": -1.13}, "charges_of_unlike_sites_e": {"S1": -1.08, "S2": -1.19}, "mean_basin_volumes_Å3": {"Tl": 29.7, "Ag": 18.3, "Hf": 12.6, "Se": 30.2, "S": 26.9}}, "structure": {"cell": {"a": 8.354, "b": 3.815, "c": 9.564, "beta": 108.35}, "sites": [["Tl", "2e", 0.2647, 0.25, 0.232], ["Ag", "2e", 0.4368, 0.25, 0.8897], ["Hf", "2e", 0.8193, 0.25, 0.3502], ["Se", "2e", 0.7721, 0.25, 0.0632], ["S", "2e", 0.3711, 0.25, 0.6166], ["S", "2e", 0.9613, 0.25, 0.6331]], "relaxed_in": "r²SCAN", "starting_structure": "a calculated one from the Open Quantum Materials Database"}, "ground_state": {"method": "r²SCAN", "program": "our DFT code", "energy_above_hull_meV_per_atom": 14, "magnetic_order": "none"}, "run_times": {"this_property": ["Our DFT code, r²SCAN single point with Bader charges (12 atoms, 140 k-points): 47 s on 4 vCPUs (Intel Xeon)."]}}